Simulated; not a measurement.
{"material": "AlN with Zn on 18.8% of the cation sites and compensating vacancies on 6.25% of the N sites, stress-free", "series": ["AlN with 9 X on cation sites and 3 anion vacancies, in a cell of 48 formula units, stress-free: the element X changes", "AlN with 3n Zn on cation sites and n anion vacancies, in a cell of 48 formula units, stress-free: the number n changes", "Wurtzites with 9 Zn on cation sites and 3 anion vacancies, in a cell of 48 formula units, stress-free: the host changes"], "method": "Plane-wave PAW DFT in our DFT code, with static nuclei, in a neutral periodic cell of 48 formula units, Al39Zn9N45. Structures were searched with the learned potential PET-MAD, which also proposed the steps, and relaxed on r²SCAN+rVV10's forces at the k-point (¼, ¼, ¼). Values in r²SCAN, PBEsol and LDA are each relaxed again in that functional, on its own lattice, and HSE06's are single points on the r²SCAN+rVV10 structures. Energies, gaps and charges are taken on four k-points that include Γ, after a search for lower electronic states, which also tries spin in the main method, and in the others if the gap is narrow. A gap is between the last filled and the first empty level there, a defect's included. The smooth cutoff is centred at 570 eV, or 510 eV in HSE06. The cell's size and c/a are free, and it keeps its hexagonal shape. The cations are in one fixed quasi-random arrangement. Coordinations are Hoppe's effective ones, with their weighted bond lengths. The dopants' and vacancies' sites aren't searched again in the reversed state, so it can differ in energy. Uniform reversal is a climbing elastic band on which the columns of atoms along c are held in step. The atoms are otherwise free. A barrier is its top over the starting state. That top wasn't tested for a second unstable direction, so a lower way may lie beside it. The polarisation is half the charge that a reversal moves along c, by Berry phases. Those phases, and the images' and the reversed state's energies, are at (¼, ¼, ¼). The steepest slope is the field along c at which the band's own path would run downhill throughout. Nothing is relaxed in a field, so it only estimates the intrinsic coercive field. Real films switch by nuclei and moving walls, at lower fields. The free path holds no atoms, and its barrier depends on the cell's size. It was searched with PET-MAD, on which its way between the saddles rests. The other methods have only the saddle that is highest in the main one.", "known_errors": ["The checks against measurements give mean differences, for r²SCAN+rVV10 unless another method is named. Our marks were set beforehand. A value's is in brackets, and changes between compositions or stresses have to be within 50% of their size, with 80% going the right way.", "The polarisation, against the remanent one of AlScN, AlBN, AlYN, AlGdN, GaScN and ZnMgO films: 7% off on 15 values (mark 10%); the changes are 37% off; 6 of 6 go the right way. This met our marks.", "The steepest slope of a uniform reversal's energy against its polarisation, in stress-free cells, against alloy films' coercive fields: 4.0 times as large on 9 values (mark 50%). This missed our marks. In clamped AlScN it's 6 times. Films switch by nuclei and moving walls.", "That slope's relative changes, against those of coercive fields: the changes are 39% off; 12 of 14 go the right way. This met our marks.", "Barriers have no measured values. Other dopants weren't checked, nor the effects of vacancies.", "VASP's r²SCAN+rVV10 differs by 1% on 6 barriers (of 228 meV per formula unit on average).", "In undoped crystals, on 24 barriers (of 409 meV per formula unit on average), the differences from the RPA are 3% for r²SCAN+rVV10, 4% for r²SCAN, 8% for PBEsol, 4% for LDA and 2% for HSE06.", "The free path is searched twice, the second time harder, and the lower sound one is kept. ", "Our DFT code warns that the Berry phases' mesh is coarse, but 2×2×4 k-points changed 7 polarisations by 0.2% at most.", "Another quasi-random arrangement of the dopants changed 12 uniform barriers by 4% on average, and 19 meV per formula unit at most."], "starting_state": {"r²SCAN+rVV10": {"a_A": 3.15, "c_A": 5.03, "c_over_a": 1.597, "mean_u": 0.3875, "least_and_most_buckling_of_a_column_A": [0.08, 0.72], "volume_per_cation_site_A3": 21.62, "by_element": {"Al": {"coordination": 3.9, "bond_A": 1.883, "bader_charge_e": 2.49}, "Zn": {"coordination": 3.2, "bond_A": 1.969, "bader_charge_e": 1.02}, "N": {"coordination": 4.0, "bond_A": 1.895, "bader_charge_e": -2.37}}}, "gap_eV": {"r²SCAN+rVV10": 1.27, "HSE06": 2.05}}, "uniform_reversal": {"by the layered hexagonal structure": {"motion": "Each buckled layer flattens, and buckles the other way.", "barrier_meV_per_formula_unit": {"r²SCAN+rVV10": 174.7, "r²SCAN": 185.7, "PBEsol": 153.6, "LDA": 152.3, "HSE06": 181.0}, "polarisation_uC_per_cm2": {"r²SCAN+rVV10": 116.7, "r²SCAN": 116.5, "PBEsol": 116.1, "LDA": 118.2}, "steepest_slope_as_a_field_there_and_back_MV_per_cm": {"r²SCAN+rVV10": [28.3, 26.2], "r²SCAN": [29.7, 27.8], "PBEsol": [24.5, 22.9], "LDA": [25.6, 23.5]}, "reversed_state's_energy_meV_per_formula_unit": {"r²SCAN+rVV10": 20.2, "r²SCAN": 19.7, "PBEsol": 18.8, "LDA": 19.1}, "r²SCAN+rVV10": {"anions'_mean_travel_against_the_cations_A": 1.132, "effective_charge_of_an_anion_over_that_travel_e": -2.97, "images": {"charge_switched_uC_per_cm2": [0.0, 6.0, 16.0, 30.9, 51.6, 78.4, 111.8, 148.4, 179.2, 201.7, 217.1, 227.2, 233.5], "energy_meV_per_formula_unit": [0.0, 13.5, 51.7, 100.2, 141.9, 164.2, 168.2, 174.7, 158.1, 115.6, 67.1, 32.1, 20.2], "largest_force_left_eV_per_A": 0.06}}, "top": {"r²SCAN+rVV10": {"a_A": 3.306, "c_A": 4.288, "c_over_a": 1.297, "mean_u": 0.5259, "least_and_most_buckling_of_a_column_A": [-0.16, 0.21], "volume_per_cation_site_A3": 20.3, "by_element": {"Al": {"coordination": 4.1, "bond_A": 1.918, "bader_charge_e": 2.51}, "Zn": {"coordination": 3.7, "bond_A": 2.017, "bader_charge_e": 1.06}, "N": {"coordination": 4.3, "bond_A": 1.93, "bader_charge_e": -2.39}}}, "gap_eV": {"r²SCAN+rVV10": 0.84, "HSE06": 1.48}}}}, "lowest_free_path_found": {"search": "PET-MAD relaxed 10 paths, towards 1 reversed state. The one that was kept, by its r²SCAN+rVV10 top, began as the route by the layered hexagonal structure, taken by single columns. It has 20 high summits in PET-MAD, of which r²SCAN+rVV10 refined 1.", "barrier_meV_per_formula_unit": {"r²SCAN+rVV10": 76.4, "r²SCAN": 72.3, "PBEsol": 74.8, "LDA": 77.9, "HSE06": 71.1}, "r²SCAN+rVV10": {"barrier_eV_per_cell": 3.67, "barrier_over_the_lowest_uniform_one": 0.44, "columns_at_the_top": {"under a fifth of the way": 11, "on their way": 2, "over four fifths of the way": 11}}, "top": {"r²SCAN+rVV10": {"a_A": 3.156, "c_A": 5.121, "c_over_a": 1.623, "mean_u": 0.504, "least_and_most_buckling_of_a_column_A": [-0.7, 0.78], "volume_per_cation_site_A3": 22.08, "by_element": {"Al": {"coordination": 3.8, "bond_A": 1.879, "bader_charge_e": 2.49}, "Zn": {"coordination": 3.2, "bond_A": 1.96, "bader_charge_e": 1.04}, "N": {"coordination": 3.9, "bond_A": 1.89, "bader_charge_e": -2.37}}}, "gap_eV": {"r²SCAN+rVV10": 1.51, "HSE06": 2.34}}}, "changes": {"from": "AlN, stress-free", "the barrier to uniform reversal by the layered hexagonal structure, in meV per formula unit": {"r²SCAN+rVV10": -51.5, "r²SCAN": -49.1, "PBEsol": -40.9, "LDA": -41.8, "HSE06": -42.6, "methods_agree_on_the_sign": "yes"}, "the barrier on the lowest free path found, in meV per formula unit": {"r²SCAN+rVV10": -18.6, "r²SCAN": -19.1, "PBEsol": -17.7, "LDA": -18.1, "HSE06": -20.9, "methods_agree_on_the_sign": "yes"}, "the polarisation that reverses by the layered hexagonal structure, in μC/cm²": {"r²SCAN+rVV10": -18.3, "r²SCAN": -18.2, "PBEsol": -17.7, "LDA": -17.8, "methods_agree_on_the_sign": "yes"}}, "r²SCAN+rVV10_structure_at_the_top_by_the_layered_hexagonal_structure": {"cell_A": [[9.919, 0.0, 0.0], [0.0, 11.453, 0.0], [0.0, 0.0, 8.577]], "fractional_positions": {"Al": "0.0001 0.9988 0.9643; 0.1637 0.2473 0.9598; 0.9996 0.1638 0.2174; 0.1637 0.4118 0.2086; 0.9999 0.9994 0.4666; 0.1660 0.2495 0.4712; 0.9944 0.1636 0.7128; 0.1374 0.4025 0.7228; 0.9966 0.5031 0.9689; 0.1646 0.7471 0.9554; 0.0070 0.6694 0.2171; 0.1660 0.9149 0.2096; 0.0033 0.5027 0.4624; 0.1670 0.7520 0.4751; 0.9972 0.6671 0.7147; 0.1655 0.9183 0.7206; 0.4995 0.2551 0.9603; 0.3306 0.1670 0.2101; 0.4795 0.4001 0.2262; 0.5030 0.2440 0.4659; 0.3323 0.1641 0.7176; 0.3351 0.4960 0.0009; 0.5033 0.7242 0.9808; 0.4981 0.9257 0.2469; 0.4997 0.7476 0.4456; 0.5023 0.9213 0.6942; 0.8342 0.2519 0.9706; 0.6648 0.1645 0.2049; 0.6736 0.0009 0.4655; 0.8311 0.2473 0.4583; 0.6675 0.1676 0.7219; 0.8335 0.4156 0.7108; 0.6699 0.4963 0.9434; 0.8378 0.7467 0.9720; 0.8374 0.9191 0.2081; 0.6728 0.5051 0.4875; 0.8394 0.7539 0.4606; 0.6688 0.6772 0.7163; 0.8327 0.9162 0.7227", "Zn": "0.3248 0.0059 0.9691; 0.3246 0.0037 0.4608; 0.5117 0.4114 0.6958; 0.3259 0.6665 0.2128; 0.3325 0.5032 0.4737; 0.3421 0.6861 0.7191; 0.6785 0.0069 0.9623; 0.8487 0.4086 0.2176; 0.6735 0.6849 0.2187", "N": "0.0018 0.0011 0.2301; 0.1630 0.2515 0.2316; 0.9982 0.1673 0.4790; 0.1634 0.4155 0.5062; 0.9967 0.0019 0.7311; 0.1604 0.2415 0.7298; 0.9985 0.1668 0.9813; 0.1685 0.4173 0.9560; 0.0148 0.5037 0.2290; 0.1627 0.7544 0.2366; 0.9992 0.6646 0.4823; 0.1588 0.9154 0.4854; 0.9897 0.5009 0.7337; 0.1551 0.7541 0.7265; 0.0013 0.6643 0.9802; 0.1561 0.9094 0.9770; 0.3362 0.0010 0.2129; 0.4992 0.2407 0.2318; 0.3327 0.1759 0.4820; 0.5203 0.4178 0.4461; 0.3414 0.9973 0.7417; 0.4975 0.2482 0.7258; 0.3324 0.1841 0.9785; 0.5095 0.4209 0.0009; 0.3249 0.4870 0.2127; 0.4956 0.7688 0.1967; 0.3409 0.6730 0.4924; 0.5108 0.9091 0.4746; 0.5204 0.7700 0.7663; 0.3315 0.6529 0.9595; 0.6653 0.9998 0.2289; 0.8312 0.2378 0.2298; 0.6681 0.1648 0.4845; 0.8320 0.4197 0.4754; 0.6642 0.0017 0.7279; 0.8335 0.2535 0.7295; 0.6653 0.1794 0.9736; 0.8306 0.4182 0.9825; 0.8492 0.7575 0.2328; 0.6651 0.6673 0.4755; 0.8341 0.9178 0.4837; 0.6715 0.5085 0.7299; 0.8332 0.7498 0.7314; 0.6752 0.6523 0.9910; 0.8407 0.9103 0.9782"}}, "run_times": ["one route's r²SCAN+rVV10 relaxations and elastic bands in our DFT code, with starts and steps from PET-MAD (93 atoms): 1,525 s on 8 vCPUs (Intel Xeon).", "a search for paths with PET-MAD, and its r²SCAN+rVV10 saddles in our DFT code, 2 runs (93 atoms): 2,557 to 6,479 s each on 16 vCPUs (AMD EPYC, Intel Xeon).", "r²SCAN+rVV10 single points in our DFT code, with a search for lower electronic states and Bader charges (93 atoms): 739 s on 8 vCPUs (Intel Xeon).", "the phases, bands and saddle relaxed again in r²SCAN, in our DFT code, with steps from PET-MAD (93 atoms): 583 s on 8 vCPUs (Intel Xeon).", "r²SCAN single points in our DFT code, with a search for lower electronic states (93 atoms): 74 s on 8 vCPUs (AMD EPYC).", "the phases, bands and saddle relaxed again in PBEsol, in our DFT code, with steps from PET-MAD (93 atoms): 561 s on 8 vCPUs (Intel Xeon).", "PBEsol single points in our DFT code, with a search for lower electronic states (93 atoms): 580 s on 8 vCPUs (Intel Xeon).", "the phases, bands and saddle relaxed again in LDA, in our DFT code, with steps from PET-MAD (93 atoms): 402 s on 8 vCPUs (AMD EPYC).", "LDA single points in our DFT code, with a search for lower electronic states (93 atoms): 135 s on 8 vCPUs (Intel Xeon).", "HSE06 single points in our DFT code, with a search for lower electronic states (93 atoms): 72 s on one H100.", "r²SCAN+rVV10 single points in our DFT code, with a search for lower electronic states and Berry phases (93 atoms): 340 s on 8 vCPUs (Intel Xeon).", "r²SCAN single points in our DFT code, with a search for lower electronic states and Berry phases (93 atoms): 177 s on 8 vCPUs (Intel Xeon).", "PBEsol single points in our DFT code, with a search for lower electronic states and Berry phases (93 atoms): 143 s on 8 vCPUs (Intel Xeon).", "LDA single points in our DFT code, with a search for lower electronic states and Berry phases (93 atoms): 234 s on 8 vCPUs (Intel Xeon)."]}